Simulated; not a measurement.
{"formula": "AgTeO3", "space_group": "P2_1/m", "property": "point defect", "of": {"defect": "Te vacancy", "site_is_one_of": [["Te", "2c", 0, 0, 0.5], ["Te", "2e", 0.5171, 0.25, 0.6816]]}, "method": {"name": "HSE06 supercell at one k-point, with the atoms held where r²SCAN left them after a search in PBEsol, and corrected for its size, with a higher spin's energy counted from its closed shell's by a second code", "program": "VASP 6.6.1, with our DFT code for the band gap and the permittivities, our DFT code for the energy of a higher spin against its closed shell, and pydefect 0.10.1 for the correction", "known_error": "Seven anion vacancies' levels were 0.5 eV from measured ones on average. None of those checks against measurement had a state whose energy was counted from its closed shell's by a second code, as one is here."}, "notes": ["The remaining notes are on the crystal's structure and ground state.", "r²SCAN puts Cu's and Ag's filled d levels too high, so such a compound's gap is typically 0.8 to 1.5 eV too narrow, and can close."], "caution": "Some of these results are doubtful; see the notes after them.", "structure": {"cell": {"a": 5.484, "b": 7.414, "c": 6.94, "beta": 101.42}, "sites": [["Ag", "2a", 0, 0, 0], ["Ag", "2e", 0.4301, 0.25, 0.1775], ["Te", "2c", 0, 0, 0.5], ["Te", "2e", 0.5171, 0.25, 0.6816], ["O", "2e", 0.6614, 0.25, 0.9448], ["O", "2e", 0.9021, 0.25, 0.4367], ["O", "4f", 0.2271, 0.0108, 0.3253], ["O", "4f", 0.2626, 0.0639, 0.7224]], "relaxed_in": "r²SCAN", "starting_structure": "a calculated one from the Materials Project"}, "values": {"host_band_gap_eV": 2.69, "stable_charges": [0, -1, -2, -3, -4], "transition_levels": [{"charges": "0/-1", "above_valence_band_eV": 0.65, "below_conduction_band_eV": 2.04}, {"charges": "-1/-2", "above_valence_band_eV": 1.17, "below_conduction_band_eV": 1.52}, {"charges": "-2/-3", "above_valence_band_eV": 1.7, "below_conduction_band_eV": 0.99}, {"charges": "-3/-4", "above_valence_band_eV": 2.64, "below_conduction_band_eV": 0.05}]}, "ground_state": {"method": "r²SCAN", "program": "our DFT code", "energy_above_hull_meV_per_atom": 0, "magnetic_order": "none"}, "notes_on_the_results": {"notes": ["Charges from +2 to −4 were calculated, in a supercell of 80 atoms whose images lie 10.9 Å apart. There, at one mean-value k-point, away from Γ, VASP relaxed 28 defect structures with PBEsol, and then, with r²SCAN, the best at each charge that the defect held. A relaxation stops, often at its first step in the second functional, once it is predicted to gain under 4 meV more in the first or 8 meV in the second, and that gain is counted. One that runs out of steps may have up to 50 meV left. The size correction (after Kumagai and Oba) uses a static permittivity taken as 9 to 36 by axis. In our DFT code's perturbation theory with r²SCAN a polar vibration is too near zero in frequency to fix the permittivity, and that vibration is taken as real and very soft.", "VASP then ran HSE06 on six of the defect's structures and on the perfect cell, with the atoms held. Those are the states that were stable in r²SCAN or might become so, and the hybrid hasn't tested any other charge. The valence-band top is the perfect cell's highest level, moved by r²SCAN's step from its k-point to the true top, and the gap of 2.7 eV is HSE06's by our DFT code. These values leave out spin–orbit coupling, which narrows the ground state's gap by 0.02 eV.", "As the Fermi level rises through the gap, the defect's charge goes from 0 to −1, then −2, then −3, then −4. (0/−1) lies 0.65 eV above the valence-band top and 2.04 eV below the conduction-band bottom. (−1/−2) lies 1.17 eV above the valence-band top and 1.52 eV below the conduction-band bottom. (−2/−3) lies 1.70 eV above the valence-band top and 0.99 eV below the conduction-band bottom. (−3/−4) lies 2.64 eV above the valence-band top and 0.05 eV below the conduction-band bottom. No positive state was found to be stable in the gap.", "At a charge of 0, with four unpaired electrons and 66% of the atoms' spin on one O and three Ag, one Ag atom nearby moves 3.5 Å, into the empty site, and then has 5 O at 2.15 to 2.32 Å. At a charge of −1, with three unpaired electrons and 72% of the atoms' spin on one O and three Ag, one Ag atom nearby moves 3.2 Å, into the empty site, and then has 4 O at 2.12 to 2.28 Å. At a charge of −2, with two unpaired electrons and 61% of the atoms' spin on one O and one Ag, one Ag atom nearby moves 2.7 Å towards the site, and then has 3 O at 2.09 to 2.24 Å. At a charge of −3, with one unpaired electron and 45% of the atoms' spin on one O, one Ag atom nearby moves 2.6 Å towards the site, and then has 3 O at 2.08 to 2.29 Å. At a charge of −4, one Ag atom nearby moves 2.5 Å towards the site, and then has 3 O at 2.06 to 2.41 Å.", "Where a closed shell's last filled and first empty orbitals lay close in energy and were at least partly localised, our DFT code relaxed it in r²SCAN both without spin and as a triplet. For the charge of 0, where they lay 0.22 eV apart, the triplet was then relaxed in VASP too, and there it lies 0.07 eV lower than the closed shell, and so takes its place. So the spin at 0 is unsure in r²SCAN. The same test on that triplet gave a quintet, which was then relaxed in VASP too, and there it lies 0.01 eV higher than the triplet. So the spin at 0 is unsure in r²SCAN. For the charge of −2, where they lay 0.56 eV apart, the triplet was then relaxed in VASP too, and there it lies 0.01 eV lower than the closed shell, and so takes its place. So the spin at −2 is unsure in r²SCAN. Our DFT code then ran HSE06 on both spins, each held at its own structure in r²SCAN. The higher spin's energy is VASP's for the closed shell plus our DFT code's difference, and its atoms' spins are our DFT code's, by Hirshfeld's partition. In HSE06 the triplet at 0 is 0.45 eV lower than the closed shell. At the closed shell's structure instead, the triplet lies no higher or lower than the closed shell. In HSE06 the quintet at 0 is 0.56 eV lower than the closed shell, and takes its place. In HSE06 the triplet at −2 is 0.20 eV lower than the closed shell, and takes its place. No state with opposed spins and no net moment was sought.", "At a charge of 0, HSE06 leaves a force of 0.9 eV/Å, net of any in the perfect cell, on an atom, so that state might gain up to some tenths of an eV by relaxing.", "At a charge of −4 at least one starting structure didn't settle, or rearranged the whole cell, and is left out. It didn't settle on every site, so a lower one may have been missed. That near the conduction-band bottom, and at so high a charge, (−3/−4) may not lie in the gap at all, given the error of the correction for the cell's size.", "Each charge's spin was chosen at a k-point that splits degenerate levels, and in PBEsol unless another came close there or a triplet was run as above, so a higher one may be the true one. At a charge of 0 and −1 it has in effect become Ag on Te's site beside a vacancy of Ag. No barrier to that change was calculated, so a plain vacancy may persist, with other levels. Only the nearest neighbours are listed, so longer bonds may be left out.", "In r²SCAN another spin lay about as low at a charge of −1. The hybrid wasn't run with that spin, so such a charge may be more stable than it seems here.", "HSE06 often makes so wide a gap too narrow, by a few tenths of an eV or, in the widest, by over 2 eV, so levels may lie further from one edge or both than is given, and one just inside the true gap may be missed.", "Another form of this crystal is 3 meV per atom lower, so this one may be unstable to a distortion that this supercell can't hold."]}, "run_times": {"this_property": ["Our DFT code, r²SCAN single point (20 atoms, 36 k-points): 17 s on 4 vCPUs (AMD EPYC).", "Our DFT code, HSE06 single point with band energies (20 atoms, 45 k-points, bands at 1 k-point): 1.9 min on 16 vCPUs (AMD EPYC).", "Our DFT code, r²SCAN single point with band energies (20 atoms, 72 k-points, bands at 4 k-points): 20 s on 4 vCPUs (AMD EPYC).", "Our DFT code, r²SCAN DFPT Γ-point phonons, permittivity and Born charges with their ground state (20 atoms, 60 k-points, further k-points of its own for the field's response): 1.9 min on 16 vCPUs (AMD EPYC).", "Our DFT code, r²SCAN DFPT Γ-point phonons with their ground state (20 atoms, 224 k-points): 2.6 min on 16 vCPUs (AMD EPYC).", "pydefect, finite-size charge corrections, 38 runs: 2 to 4 s each on 4 vCPUs, summing to 92 s.", "Our DFT code, r²SCAN relaxation of a supercell's atoms, to compare its spins, 6 runs (79 atoms, 1 k-point): from 3.4 min (6 steps) to 30 min (spin-polarised, 13 steps) on 4 vCPUs (Intel Xeon), summing to 73 min.", "Our DFT code, HSE06 single point of a supercell, to compare its spins, 6 runs (79 atoms, 1 k-point): from 3.0 min to 14 min (spin-polarised) on 4 vCPUs (Intel Xeon), summing to 51 min.", "Its runs, timed or not, include those on the perfect crystal, and the semilocal search for the defect's structures."]}}